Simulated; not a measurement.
{"material": "amorphous Al₈₃Ti₁₇ oxide", "family": "amorphous high-κ oxides", "design": {"base": "Al", "second": "Ti", "second_percent": 17, "third": null, "third_percent": 0, "fourth": null, "fourth_percent": 0, "nitrogen": 0}, "nominal_atomic_percent": {"Al": 32.11, "O": 61.32, "Ti": 6.58}, "method": "The learned potential PET-MAD-S 1.6 cooled 6 melts of about 100 atoms (starting temperature 2900 to 3200 K) at 63 to 71 K/ps, with its pressure corrected to DFT's, to 45% of their starting temperature, and then to 300 K in a few ps. r²SCAN+rVV10 then relaxed each glass's atoms and volume at 0 K. Springs kept the hot anions from pairing. So fast a quench leaves more disorder than a real glass has, and the composition may really crystallise or unmix. VASP then calculated the cells in r²SCAN+rVV10 at one k-point, without spin. A cell counts as relaxed if no force is over 0.15 eV/Å. A learned potential proposes how the ions follow a strain or a field, and directions in which it slides are pinned. That can leave one cell's modulus a fifth too high. The moduli are Voigt's averages, an upper bound. Neighbours are counted within 1.32 times the cation's usual distance to its three nearest anions, and their means are over the cations. The mean bond length averages each kind of bond's median. The formation energy is from the elements' crystals and molecules, whose runs had their own cutoff and k-meshes, with no correction. The electrons' responses are plain r²SCAN's. The spectrum is of independent electrons on a finer mesh, with the empty bands raised by HSE06's shift. Tauc's line is fitted where α is 30,000 to 200,000 per cm, and no gap is given where it ends well below the cells' lowest transitions. The index is at 633 nm, from ε∞ in a finite field, with that spectrum's dispersion.", "check_against_measurements": {"summary": "Against measurements on dense films and bulk glasses of oxides and oxynitrides, this method's mean error, and its root-mean-square error in a change, were: density 1% low and 5% (45 cases); Young's modulus 18% low and 21% (29 cases); index 1% high and 3% (34 cases); dielectric constant κ 3% low and 37% (76 cases); Tauc gap 13% low and 23% (31 cases, and 1 with no value). Over amorphous materials of all sorts, they were 1% high and 2% for 50 bond lengths, and 1% high and 13% for 53 coordination numbers. No formation energy or thermal conductivity was compared.", "properties": {"density": {"bar": "met", "least_change_taken_as_resolved": "12%"}, "Young's modulus": {"bar": "missed, with an error in a change of 21% (23% among films), against a bar of 11% and 64% for predicting no change", "least_change_taken_as_resolved": "26%"}, "refractive index": {"bar": "missed, with an error in a change of 4.1% among films, against a bar of 3.5% and 19% for predicting no change", "least_change_taken_as_resolved": "7%"}, "dielectric constant κ": {"bar": "missed, with an error in a change of 37% (45% among films), against a bar of 15% and 90% for predicting no change", "least_change_taken_as_resolved": "57%"}, "Tauc gap": {"bar": "missed, with an error in a change of 23%, against a bar of 9% and 39% for predicting no change", "least_change_taken_as_resolved": "26%"}, "mean bond length": {"bar": "missed, with an error in a change of 2.7% among films, against a bar of 2% and 22% for predicting no change", "least_change_taken_as_resolved": "4%"}, "mean coordination number": {"bar": "missed, with an error in a change of 13% (15% among films), against a bar of 10% and 69% for predicting no change", "least_change_taken_as_resolved": "17%"}}}, "density_g_per_cm3": {"mean": 3.376, "standard_error": 0.041, "cells": 6}, "youngs_modulus_gpa": {"mean": 160.709, "standard_error": 3.181, "cells": 6}, "refractive_index": {"mean": 1.815, "standard_error": 0.007, "cells": 4}, "static_dielectric_constant": {"mean": 10.97, "standard_error": 0.379, "cells": 4}, "tauc_gap_ev": {"mean": 4.389, "standard_error": 0.146, "cells": 4}, "mean_coordination": {"mean": 4.827, "standard_error": 0.064, "cells": 6}, "mean_bond_length_angstrom": {"mean": 1.839, "standard_error": 0.004, "cells": 6}, "formation_energy_ev_per_atom": {"mean": -3.237, "standard_error": 0.003, "cells": 6}, "reuss_lower_bound_on_youngs_modulus_gpa": 151.587, "neighbours": {"Al": {"O": {"number": 4.693, "median_distance_angstrom": 1.817}}, "O": {"Al": {"number": 2.462, "median_distance_angstrom": 1.817}, "Ti": {"number": 0.585, "median_distance_angstrom": 1.932}}, "Ti": {"O": {"number": 5.487, "median_distance_angstrom": 1.932}}}, "spectrum": {"note": "Near and below the gap it includes the defect states that so fast a quench leaves.", "photon_energy_ev": [3.4, 3.9, 4.4, 4.9, 5.4, 5.9, 6.4, 6.9, 7.4], "epsilon_2": [0.0, 0.0, 0.03, 0.252, 0.595, 1.302, 1.635, 1.846, 1.928]}, "notes_on_the_results": {"remarks": ["HSE06's highest filled and lowest empty levels at Γ, which may be a defect's, lie 3.93, 4.27, 4.28, 4.50 eV apart in the cells. It puts the six levels on each side of the gap 1.32 eV further apart, on average, than r²SCAN does.", "Tauc's line is fitted to the cells' mean r²SCAN spectrum of independent electrons, raised by that much, where α is 30,000 to 200,000 cm⁻¹. α first reaches 10,000 cm⁻¹ at 4.70 eV and 100,000 cm⁻¹ at 5.55 eV.", "The cells' own indices are 1.827, 1.828, 1.799, 1.805, and those cells' mean density is 3.349 g/cm³."]}, "run_times": ["melt and quench on the learned potential PET-MAD-S 1.6 (with VASP's single points, to correct its pressure), 6 runs (98 to 101 atoms): 3,497 to 9,302 s each on 4 vCPUs (AMD EPYC, Intel Xeon).", "r²SCAN+rVV10 relaxation in VASP, 6 runs (98 to 101 atoms): 217 to 903 s each on 16 vCPUs (AMD EPYC, Intel Xeon).", "r²SCAN response to a field in VASP, 4 runs (98 to 101 atoms): 558 to 979 s each on 16 vCPUs (AMD EPYC, Intel Xeon).", "r²SCAN+rVV10 force constants in VASP, 4 runs (98 to 101 atoms): 484 to 845 s each on 16 vCPUs (AMD EPYC, Intel Xeon).", "r²SCAN+rVV10 elastic constants in VASP, 6 runs (98 to 101 atoms): 668 to 1,339 s each on 16 vCPUs (AMD EPYC, Intel Xeon).", "HSE06 levels in VASP, 4 runs (98 to 101 atoms): 81 to 223 s each on 16 vCPUs (AMD EPYC, Intel Xeon).", "r²SCAN optical spectrum in VASP, 4 runs (98 to 101 atoms): 285 to 1,326 s each on 16 vCPUs (AMD EPYC, Intel Xeon)."]}